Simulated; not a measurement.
{"material": "amorphous Zr₀.₉Ti₀.₁O₂ on GaN", "family": "amorphous insulators on GaN and silicon carbide", "design": {"channel": "GaN", "host": "Zr", "guest": "Ti", "share": 0.1, "nitrogen": 0}, "what": "one periodic stack of amorphous Zr₀.₉Ti₀.₁O₂ and GaN(0001), with two interfaces", "formula": "Ga120Ti4Zr31H18N120O79", "method": "Quenched from the melt with the learned potential PET-MAD, and partly relaxed in r²SCAN with the channel's inner planes held. The barriers use this stack's line-up, HSE06 edges for the channel, and dielectric-dependent PBE0 edges for the vibrating glass. The channel is two mirrored halves, whose backs are capped with hydrogen and face each other across a gap.", "check_against_measurements": {"summary": "Barriers for holes were compared with 18 photoemission values from three groups, mostly of simple oxides on GaN. A change of insulator within one group's values was 0.63 eV off, against 1.03 eV for predicting no change, but among the metal oxides alone it was hardly better than predicting no change. Barriers for electrons failed the same check (1.6 eV off, no better than no change), and oxynitrides, the interface's own dipole and the other properties are unchecked.", "properties": {"barrier for holes": {"bar": "missed, with an error in a change of 0.63 eV, where 0.5 was allowed and predicting no change gives 1.03", "least_change_taken_as_resolved": "0.65 eV"}}, "failed": {"barrier for electrons": "an error in a change of 1.63 eV, against a bar of 0.50 and 1.60 for predicting no change"}}, "known_limit": "Against 12 measured cases on GaN and SiC, ten of this method's conduction edges were within about 0.8 eV, as often high as low. MgO's was about 3 eV too low, and that of an oxide of Al and Ti 1.5 eV too high. So a change in the barrier for electrons between insulators was no better than predicting none.", "caveats": ["By our own rule, a cell is partly crystallised if its cations' strongest Bragg peak is over half a perfect crystal's. Glassy ones have 0.15 to 0.4 of it, and some lie between.", "The hybrid's gaps of these glasses can miss those of real films by about 2 eV either way. Silica's is 9.9 eV against a measured 8.9 (Afanas'ev and Stesmans, 2000), and MgO's barriers on GaN are 2.3 eV for holes and 0.1 for electrons, against a measured 1.2 and 2.8 (Supardan and colleagues, 2019)."], "against_photoemission": "This very pair wasn't compared. In the check's ZrO₂ on GaN, the insulator's conduction edge over the channel's valence edge is 0.32 eV below one group's measured value, and the barrier for holes is 0.75 eV above one group's measured value. This design may miss by another amount.", "quench_ps": 13.8, "partly_crystallised": false, "strongest_bragg_peak_of_the_cations": 0.24, "barriers_ev": {"electrons": 1.326, "holes": 1.044}, "r2scan_gap_at_one_k_point_ev": 2.421, "largest_force_left_ev_angstrom": 0.17, "structure_from_learned_potential": {"lattice_angstrom": [[9.567, 5.524, 0.0], [-9.567, 5.524, 0.0], [0.0, 0.0, 44.781]], "sites_fractional": [["Ga", 0.9899, 0.4921, 0.6243], ["Ga", 0.1662, 0.8299, 0.6292], ["Ga", 0.9998, 0.9996, 0.6268], ["Ga", 0.1625, 0.337, 0.628], ["Ga", 0.3339, 0.6694, 0.6252], ["Ga", 0.3303, 0.1669, 0.6264], ["Ga", 0.499, 0.4994, 0.6264], ["Ga", 0.6698, 0.8362, 0.6259], ["Ga", 0.5048, 0.0054, 0.6268], ["Ga", 0.6652, 0.3382, 0.6263], ["Ga", 0.8374, 0.6682, 0.6278], ["Ga", 0.8341, 0.1676, 0.6241], ["N", 0.1623, 0.6629, 0.6132], ["N", 0.3322, 0.9978, 0.6139], ["N", 0.1632, 0.1694, 0.6133], ["N", 0.3324, 0.5006, 0.6128], ["N", 0.5025, 0.837, 0.6121], ["N", 0.4963, 0.3334, 0.6114], ["N", 0.6682, 0.6667, 0.6134], ["N", 0.834, 0.9988, 0.6112], ["N", 0.6688, 0.1729, 0.6119], ["N", 0.8296, 0.5028, 0.6108], ["N", 0.0037, 0.8348, 0.6129], ["N", 0.9998, 0.3323, 0.6102], ["Ga", 0.1658, 0.6665, 0.5689], ["Ga", 0.3329, 0.9993, 0.5694], ["Ga", 0.1658, 0.1673, 0.5692], ["Ga", 0.3329, 0.4993, 0.5689], ["Ga", 0.5009, 0.8343, 0.5685], ["Ga", 0.4997, 0.3334, 0.5684], ["Ga", 0.6674, 0.6664, 0.5691], ["Ga", 0.8337, 0.9996, 0.5681], ["Ga", 0.6671, 0.168, 0.5685], ["Ga", 0.8324, 0.5004, 0.5681], ["Ga", 0.0006, 0.8332, 0.5692], ["Ga", 0.0006, 0.3332, 0.5677], ["N", 0.0, 0.5, 0.5543], ["N", 0.1667, 0.8333, 0.5543], ["N", 0.0, 0.0, 0.5543], ["N", 0.1667, 0.3333, 0.5543], ["N", 0.3333, 0.6667, 0.5543], ["N", 0.3333, 0.1667, 0.5543], ["N", 0.5, 0.5, 0.5543], ["N", 0.6667, 0.8333, 0.5543], ["N", 0.5, 0.0, 0.5543], ["N", 0.6667, 0.3333, 0.5543], ["N", 0.8333, 0.6667, 0.5543], ["N", 0.8333, 0.1667, 0.5543], ["Ga", 0.0, 0.5, 0.5106], ["Ga", 0.1667, 0.8333, 0.5106], ["Ga", 0.0, 0.0, 0.5106], ["Ga", 0.1667, 0.3333, 0.5106], ["Ga", 0.3333, 0.6667, 0.5106], ["Ga", 0.3333, 0.1667, 0.5106], ["Ga", 0.5, 0.5, 0.5106], ["Ga", 0.6667, 0.8333, 0.5106], ["Ga", 0.5, 0.0, 0.5106], ["Ga", 0.6667, 0.3333, 0.5106], ["Ga", 0.8333, 0.6667, 0.5106], ["Ga", 0.8333, 0.1667, 0.5106], ["N", 0.1667, 0.6667, 0.4963], ["N", 0.3333, 1.0, 0.4963], ["N", 0.1667, 0.1667, 0.4963], ["N", 0.3333, 0.5, 0.4963], ["N", 0.5, 0.8333, 0.4963], ["N", 0.5, 0.3333, 0.4963], ["N", 0.6667, 0.6667, 0.4963], ["N", 0.8333, 1.0, 0.4963], ["N", 0.6667, 0.1667, 0.4963], ["N", 0.8333, 0.5, 0.4963], ["N", 0.0, 0.8333, 0.4963], ["N", 1.0, 0.3333, 0.4963], ["Ga", 0.1667, 0.6667, 0.4526], ["Ga", 0.3333, 1.0, 0.4526], ["Ga", 0.1667, 0.1667, 0.4526], ["Ga", 0.3333, 0.5, 0.4526], ["Ga", 0.5, 0.8333, 0.4526], ["Ga", 0.5, 0.3333, 0.4526], ["Ga", 0.6667, 0.6667, 0.4526], ["Ga", 0.8333, 1.0, 0.4526], ["Ga", 0.6667, 0.1667, 0.4526], ["Ga", 0.8333, 0.5, 0.4526], ["Ga", 0.0, 0.8333, 0.4526], ["Ga", 1.0, 0.3333, 0.4526], ["N", 0.0, 0.5, 0.4383], ["N", 0.1667, 0.8333, 0.4383], ["N", 0.0, 0.0, 0.4383], ["N", 0.1667, 0.3333, 0.4383], ["N", 0.3333, 0.6667, 0.4383], ["N", 0.3333, 0.1667, 0.4383], ["N", 0.5, 0.5, 0.4383], ["N", 0.6667, 0.8333, 0.4383], ["N", 0.5, 0.0, 0.4383], ["N", 0.6667, 0.3333, 0.4383], ["N", 0.8333, 0.6667, 0.4383], ["N", 0.8333, 0.1667, 0.4383], ["Ga", 0.0, 0.5, 0.3946], ["Ga", 0.1667, 0.8333, 0.3946], ["Ga", 0.0, 0.0, 0.3946], ["Ga", 0.1667, 0.3333, 0.3946], ["Ga", 0.3333, 0.6667, 0.3946], ["Ga", 0.3333, 0.1667, 0.3946], ["Ga", 0.5, 0.5, 0.3946], ["Ga", 0.6667, 0.8333, 0.3946], ["Ga", 0.5, 0.0, 0.3946], ["Ga", 0.6667, 0.3333, 0.3946], ["Ga", 0.8333, 0.6667, 0.3946], ["Ga", 0.8333, 0.1667, 0.3946], ["N", 0.1667, 0.6667, 0.3803], ["N", 0.3333, 1.0, 0.3803], ["N", 0.1667, 0.1667, 0.3803], ["N", 0.3333, 0.5, 0.3803], ["N", 0.5, 0.8333, 0.3803], ["N", 0.5, 0.3333, 0.3803], ["N", 0.6667, 0.6667, 0.3803], ["N", 0.8333, 1.0, 0.3803], ["N", 0.6667, 0.1667, 0.3803], ["N", 0.8333, 0.5, 0.3803], ["N", 0.0, 0.8333, 0.3803], ["N", 1.0, 0.3333, 0.3803], ["H", 0.3333, 1.0, 0.3575], ["H", 0.1667, 0.1667, 0.3575], ["H", 0.3333, 0.5, 0.3575], ["H", 0.5, 0.8333, 0.3575], ["H", 0.6667, 0.6667, 0.3575], ["H", 0.6667, 0.1667, 0.3575], ["H", 0.8333, 0.5, 0.3575], ["H", 0.0, 0.8333, 0.3575], ["H", 1.0, 0.3333, 0.3575], ["Ga", 0.0011, 0.4982, 0.0031], ["Ga", 0.1644, 0.8297, 0.9992], ["Ga", 0.0062, 0.0009, 0.001], ["Ga", 0.172, 0.3309, 0.0008], ["Ga", 0.3288, 0.6644, 0.9994], ["Ga", 0.3415, 0.1681, 0.0012], ["Ga", 0.5026, 0.5041, 0.9994], ["Ga", 0.6712, 0.8339, 0.9996], ["Ga", 0.5019, 0.9982, 0.9984], ["Ga", 0.6697, 0.3307, 0.0001], ["Ga", 0.8325, 0.6638, 0.9982], ["Ga", 0.8386, 0.1678, 0.0033], ["N", 0.1671, 0.6666, 0.0154], ["N", 0.3339, 0.9965, 0.0136], ["N", 0.1728, 0.1654, 0.0151], ["N", 0.3352, 0.5015, 0.0143], ["N", 0.5007, 0.8306, 0.0123], ["N", 0.5059, 0.3381, 0.0137], ["N", 0.6686, 0.6678, 0.0143], ["N", 0.8372, 0.9988, 0.0148], ["N", 0.6673, 0.1631, 0.0149], ["N", 0.8327, 0.499, 0.0145], ["N", 0.9984, 0.8307, 0.0137], ["N", 0.0073, 0.3336, 0.0157], ["Ga", 0.1674, 0.6673, 0.0584], ["Ga", 0.3333, 0.999, 0.0575], ["Ga", 0.1675, 0.1666, 0.0584], ["Ga", 0.3339, 0.5006, 0.0578], ["Ga", 0.5001, 0.833, 0.0571], ["Ga", 0.5011, 0.3347, 0.0578], ["Ga", 0.6672, 0.6668, 0.0576], ["Ga", 0.8337, 0.9991, 0.0583], ["Ga", 0.666, 0.1659, 0.0582], ["Ga", 0.8326, 0.5002, 0.058], ["Ga", 0.9996, 0.8324, 0.0575], ["Ga", 0.0016, 0.3336, 0.0588], ["N", 0.0, 0.5, 0.0723], ["N", 0.1667, 0.8333, 0.0723], ["N", 0.0, 0.0, 0.0723], ["N", 0.1667, 0.3333, 0.0723], ["N", 0.3333, 0.6667, 0.0723], ["N", 0.3333, 0.1667, 0.0723], ["N", 0.5, 0.5, 0.0723], ["N", 0.6667, 0.8333, 0.0723], ["N", 0.5, 0.0, 0.0723], ["N", 0.6667, 0.3333, 0.0723], ["N", 0.8333, 0.6667, 0.0723], ["N", 0.8333, 0.1667, 0.0723], ["Ga", 0.0, 0.5, 0.116], ["Ga", 0.1667, 0.8333, 0.116], ["Ga", 0.0, 0.0, 0.116], ["Ga", 0.1667, 0.3333, 0.116], ["Ga", 0.3333, 0.6667, 0.116], ["Ga", 0.3333, 0.1667, 0.116], ["Ga", 0.5, 0.5, 0.116], ["Ga", 0.6667, 0.8333, 0.116], ["Ga", 0.5, 0.0, 0.116], ["Ga", 0.6667, 0.3333, 0.116], ["Ga", 0.8333, 0.6667, 0.116], ["Ga", 0.8333, 0.1667, 0.116], ["N", 0.1667, 0.6667, 0.1303], ["N", 0.3333, 1.0, 0.1303], ["N", 0.1667, 0.1667, 0.1303], ["N", 0.3333, 0.5, 0.1303], ["N", 0.5, 0.8333, 0.1303], ["N", 0.5, 0.3333, 0.1303], ["N", 0.6667, 0.6667, 0.1303], ["N", 0.8333, 1.0, 0.1303], ["N", 0.6667, 0.1667, 0.1303], ["N", 0.8333, 0.5, 0.1303], ["N", 0.0, 0.8333, 0.1303], ["N", 1.0, 0.3333, 0.1303], ["Ga", 0.1667, 0.6667, 0.174], ["Ga", 0.3333, 1.0, 0.174], ["Ga", 0.1667, 0.1667, 0.174], ["Ga", 0.3333, 0.5, 0.174], ["Ga", 0.5, 0.8333, 0.174], ["Ga", 0.5, 0.3333, 0.174], ["Ga", 0.6667, 0.6667, 0.174], ["Ga", 0.8333, 1.0, 0.174], ["Ga", 0.6667, 0.1667, 0.174], ["Ga", 0.8333, 0.5, 0.174], ["Ga", 0.0, 0.8333, 0.174], ["Ga", 1.0, 0.3333, 0.174], ["N", 0.0, 0.5, 0.1883], ["N", 0.1667, 0.8333, 0.1883], ["N", 0.0, 0.0, 0.1883], ["N", 0.1667, 0.3333, 0.1883], ["N", 0.3333, 0.6667, 0.1883], ["N", 0.3333, 0.1667, 0.1883], ["N", 0.5, 0.5, 0.1883], ["N", 0.6667, 0.8333, 0.1883], ["N", 0.5, 0.0, 0.1883], ["N", 0.6667, 0.3333, 0.1883], ["N", 0.8333, 0.6667, 0.1883], ["N", 0.8333, 0.1667, 0.1883], ["Ga", 0.0, 0.5, 0.232], ["Ga", 0.1667, 0.8333, 0.232], ["Ga", 0.0, 0.0, 0.232], ["Ga", 0.1667, 0.3333, 0.232], ["Ga", 0.3333, 0.6667, 0.232], ["Ga", 0.3333, 0.1667, 0.232], ["Ga", 0.5, 0.5, 0.232], ["Ga", 0.6667, 0.8333, 0.232], ["Ga", 0.5, 0.0, 0.232], ["Ga", 0.6667, 0.3333, 0.232], ["Ga", 0.8333, 0.6667, 0.232], ["Ga", 0.8333, 0.1667, 0.232], ["N", 0.1667, 0.6667, 0.2463], ["N", 0.3333, 1.0, 0.2463], ["N", 0.1667, 0.1667, 0.2463], ["N", 0.3333, 0.5, 0.2463], ["N", 0.5, 0.8333, 0.2463], ["N", 0.5, 0.3333, 0.2463], ["N", 0.6667, 0.6667, 0.2463], ["N", 0.8333, 1.0, 0.2463], ["N", 0.6667, 0.1667, 0.2463], ["N", 0.8333, 0.5, 0.2463], ["N", 0.0, 0.8333, 0.2463], ["N", 1.0, 0.3333, 0.2463], ["H", 0.3333, 1.0, 0.2691], ["H", 0.1667, 0.1667, 0.2691], ["H", 0.3333, 0.5, 0.2691], ["H", 0.5, 0.8333, 0.2691], ["H", 0.6667, 0.6667, 0.2691], ["H", 0.6667, 0.1667, 0.2691], ["H", 0.8333, 0.5, 0.2691], ["H", 0.0, 0.8333, 0.2691], ["H", 1.0, 0.3333, 0.2691], ["O", 0.4999, 0.002, 0.9572], ["O", 0.1665, 0.0909, 0.797], ["Zr", 0.247, 0.6181, 0.8235], ["Ti", 0.9779, 0.3279, 0.6891], ["O", 0.141, 0.7744, 0.7311], ["O", 0.2399, 0.7942, 0.8376], ["Zr", 0.7719, 0.7491, 0.7528], ["O", 0.4065, 0.8903, 0.7157], ["Zr", 0.8404, 0.3237, 0.9359], ["Zr", 0.5118, 0.6821, 0.6901], ["Zr", 0.1208, 0.6454, 0.9332], ["O", 0.481, 0.4216, 0.8393], ["Zr", 0.3221, 0.9777, 0.7423], ["O", 0.6416, 0.3747, 0.666], ["O", 0.8076, 0.143, 0.9099], ["O", 0.6724, 0.2959, 0.9591], ["O", 0.2998, 0.0706, 0.9079], ["O", 0.0873, 0.9097, 0.8595], ["O", 0.9218, 0.5137, 0.9077], ["O", 0.2209, 0.7659, 0.8991], ["O", 0.2824, 0.8968, 0.7825], ["Zr", 0.6722, 0.6701, 0.931], ["O", 0.5756, 0.3295, 0.8002], ["O", 0.4899, 0.513, 0.6691], ["Ti", 0.5957, 0.0812, 0.7039], ["Zr", 0.9778, 0.6243, 0.7619], ["Zr", 0.7688, 0.4613, 0.8794], ["O", 0.6695, 0.2777, 0.9037], ["O", 0.3449, 0.0875, 0.8342], ["O", 0.2806, 0.5143, 0.8602], ["O", 0.3266, 0.3626, 0.7844], ["O", 0.4814, 0.1609, 0.7167], ["O", 0.5005, 0.539, 0.9584], ["Zr", 0.8157, 0.1122, 0.7543], ["Zr", 0.863, 0.0211, 0.9361], ["Zr", 0.4094, 0.5416, 0.7588], ["O", 0.9118, 0.4196, 0.6614], ["O", 0.5508, 0.0424, 0.6664], ["O", 0.7756, 0.3008, 0.8514], ["Zr", 0.0182, 0.8407, 0.6984], ["O", 0.5938, 0.6526, 0.7861], ["Ti", 0.8475, 0.0084, 0.6905], ["O", 0.1248, 0.443, 0.9121], ["O", 0.981, 0.4772, 0.9623], ["O", 0.8477, 0.1891, 0.7991], ["O", 0.66, 0.5494, 0.8937], ["O", 0.1744, 0.0254, 0.7259], ["O", 0.8619, 0.149, 0.6643], ["Zr", 0.3173, 0.4998, 0.9328], ["O", 0.9918, 0.8017, 0.7806], ["O", 0.3314, 0.1908, 0.6664], ["O", 0.6562, 0.9745, 0.8428], ["Zr", 0.4897, 0.5845, 0.8638], ["O", 0.6965, 0.987, 0.7153], ["O", 0.6272, 0.1113, 0.7563], ["O", 0.3086, 0.6107, 0.7826], ["O", 0.0339, 0.1878, 0.7675], ["O", 0.3459, 0.3596, 0.7263], ["Zr", 0.2117, 0.1657, 0.9328], ["O", 0.9379, 0.1548, 0.8591], ["Zr", 0.8117, 0.4799, 0.6944], ["O", 0.2822, 0.6353, 0.958], ["O", 0.0429, 0.1063, 0.9038], ["O", 0.8232, 0.5343, 0.8361], ["O", 0.0293, 0.511, 0.7115], ["Zr", 0.0261, 0.1709, 0.8135], ["Zr", 0.2134, 0.1945, 0.753], ["O", 0.8648, 0.1782, 0.9625], ["O", 0.1597, 0.8081, 0.6713], ["O", 0.882, 0.6649, 0.7239], ["O", 0.7063, 0.852, 0.9578], ["Zr", 0.6988, 0.119, 0.8721], ["Zr", 0.2909, 0.9308, 0.8741], ["O", 0.5949, 0.6573, 0.7286], ["O", 0.4844, 0.6416, 0.9069], ["O", 0.2137, 0.3239, 0.9604], ["O", 0.0556, 0.5888, 0.7997], ["Zr", 0.4928, 0.1322, 0.9304], ["O", 0.8388, 0.3966, 0.7686], ["O", 0.1974, 0.2355, 0.8423], ["O", 0.4968, 0.0238, 0.8886], ["O", 0.355, 0.6954, 0.6664], ["O", 0.1337, 0.7898, 0.9595], ["O", 0.7548, 0.918, 0.7726], ["O", 0.8957, 0.957, 0.8246], ["O", 0.8817, 0.8969, 0.7202], ["Zr", 0.6654, 0.5343, 0.8131], ["O", 0.8684, 0.6646, 0.6687], ["O", 0.8047, 0.8598, 0.9032], ["O", 0.3442, 0.6137, 0.721], ["O", 0.3696, 0.1783, 0.9597], ["O", 0.797, 0.6472, 0.9578], ["Zr", 0.1514, 0.9005, 0.8108], ["O", 0.2949, 0.3367, 0.9041], ["Zr", 0.2326, 0.6972, 0.7021], ["Zr", 0.8933, 0.3857, 0.8127], ["Zr", 0.1307, 0.3203, 0.8755], ["O", 0.7712, 0.5805, 0.7738], ["O", 0.7644, 0.2662, 0.7074], ["Zr", 0.9429, 0.9615, 0.869], ["O", 0.6804, 0.8403, 0.668], ["O", 0.1301, 0.3674, 0.6679], ["O", 0.6909, 0.7029, 0.8425], ["O", 0.0705, 0.3914, 0.8281], ["O", 0.6429, 0.4235, 0.7233], ["O", 0.9541, 0.1773, 0.7153], ["O", 0.4659, 0.7126, 0.8331], ["Ti", 0.3637, 0.2384, 0.8148], ["Zr", 0.6687, 0.8417, 0.816], ["O", 0.3872, 0.1712, 0.7671], ["Zr", 0.6145, 0.2861, 0.7569], ["Zr", 0.4638, 0.3256, 0.6937], ["O", 0.9826, 0.971, 0.6684], ["O", 0.0286, 0.0307, 0.9592]]}, "structure_after_r2scan": {"lattice_angstrom": [[9.567, 5.524, 0.0], [-9.567, 5.524, 0.0], [0.0, 0.0, 44.781]], "sites_fractional": [["Ga", 0.9913, 0.494, 0.6242], ["Ga", 0.1671, 0.832, 0.629], ["Ga", 0.0002, 0.0011, 0.6267], ["Ga", 0.1633, 0.3387, 0.6282], ["Ga", 0.3341, 0.6711, 0.6256], ["Ga", 0.3311, 0.1684, 0.6262], ["Ga", 0.5001, 0.5014, 0.6259], ["Ga", 0.6703, 0.8379, 0.6261], ["Ga", 0.5054, 0.0067, 0.6269], ["Ga", 0.6653, 0.3393, 0.6258], ["Ga", 0.8386, 0.6698, 0.6273], ["Ga", 0.835, 0.1689, 0.6244], ["N", 0.1631, 0.6647, 0.6132], ["N", 0.3334, 0.9995, 0.6137], ["N", 0.1639, 0.1711, 0.6133], ["N", 0.3328, 0.5025, 0.6129], ["N", 0.5029, 0.8383, 0.6122], ["N", 0.4968, 0.3351, 0.6112], ["N", 0.6694, 0.669, 0.6132], ["N", 0.8344, 0.0004, 0.6114], ["N", 0.6697, 0.1738, 0.6119], ["N", 0.8307, 0.5037, 0.6107], ["N", 0.0049, 0.8368, 0.6127], ["N", 0.0004, 0.3338, 0.6103], ["Ga", 0.1659, 0.6668, 0.569], ["Ga", 0.333, 0.9995, 0.5694], ["Ga", 0.1659, 0.1676, 0.5693], ["Ga", 0.3327, 0.4996, 0.5689], ["Ga", 0.5009, 0.8345, 0.5686], ["Ga", 0.4997, 0.3336, 0.5683], ["Ga", 0.6676, 0.6669, 0.5691], ["Ga", 0.8337, 0.9997, 0.5683], ["Ga", 0.6671, 0.168, 0.5685], ["Ga", 0.8325, 0.5006, 0.568], ["Ga", 0.0009, 0.8336, 0.5691], ["Ga", 0.0006, 0.3333, 0.5678], ["N", 0.0, 0.5, 0.5543], ["N", 0.1667, 0.8333, 0.5543], ["N", 0.0, 0.0, 0.5543], ["N", 0.1667, 0.3333, 0.5543], ["N", 0.3333, 0.6667, 0.5543], ["N", 0.3333, 0.1667, 0.5543], ["N", 0.5, 0.5, 0.5543], ["N", 0.6667, 0.8333, 0.5543], ["N", 0.5, 0.0, 0.5543], ["N", 0.6667, 0.3333, 0.5543], ["N", 0.8333, 0.6667, 0.5543], ["N", 0.8333, 0.1667, 0.5543], ["Ga", 0.0, 0.5, 0.5106], ["Ga", 0.1667, 0.8333, 0.5106], ["Ga", 0.0, 0.0, 0.5106], ["Ga", 0.1667, 0.3333, 0.5106], ["Ga", 0.3333, 0.6667, 0.5106], ["Ga", 0.3333, 0.1667, 0.5106], ["Ga", 0.5, 0.5, 0.5106], ["Ga", 0.6667, 0.8333, 0.5106], ["Ga", 0.5, 0.0, 0.5106], ["Ga", 0.6667, 0.3333, 0.5106], ["Ga", 0.8333, 0.6667, 0.5106], ["Ga", 0.8333, 0.1667, 0.5106], ["N", 0.1667, 0.6667, 0.4963], ["N", 0.3333, 1.0, 0.4963], ["N", 0.1667, 0.1667, 0.4963], ["N", 0.3333, 0.5, 0.4963], ["N", 0.5, 0.8333, 0.4963], ["N", 0.5, 0.3333, 0.4963], ["N", 0.6667, 0.6667, 0.4963], ["N", 0.8333, 1.0, 0.4963], ["N", 0.6667, 0.1667, 0.4963], ["N", 0.8333, 0.5, 0.4963], ["N", 0.0, 0.8333, 0.4963], ["N", 1.0, 0.3333, 0.4963], ["Ga", 0.1667, 0.6667, 0.4526], ["Ga", 0.3333, 1.0, 0.4526], ["Ga", 0.1667, 0.1667, 0.4526], ["Ga", 0.3333, 0.5, 0.4526], ["Ga", 0.5, 0.8333, 0.4526], ["Ga", 0.5, 0.3333, 0.4526], ["Ga", 0.6667, 0.6667, 0.4526], ["Ga", 0.8333, 1.0, 0.4526], ["Ga", 0.6667, 0.1667, 0.4526], ["Ga", 0.8333, 0.5, 0.4526], ["Ga", 0.0, 0.8333, 0.4526], ["Ga", 1.0, 0.3333, 0.4526], ["N", 0.0, 0.5, 0.4383], ["N", 0.1667, 0.8333, 0.4383], ["N", 0.0, 0.0, 0.4383], ["N", 0.1667, 0.3333, 0.4383], ["N", 0.3333, 0.6667, 0.4383], ["N", 0.3333, 0.1667, 0.4383], ["N", 0.5, 0.5, 0.4383], ["N", 0.6667, 0.8333, 0.4383], ["N", 0.5, 0.0, 0.4383], ["N", 0.6667, 0.3333, 0.4383], ["N", 0.8333, 0.6667, 0.4383], ["N", 0.8333, 0.1667, 0.4383], ["Ga", 0.0, 0.5, 0.3946], ["Ga", 0.1667, 0.8333, 0.3946], ["Ga", 0.0, 0.0, 0.3946], ["Ga", 0.1667, 0.3333, 0.3946], ["Ga", 0.3333, 0.6667, 0.3946], ["Ga", 0.3333, 0.1667, 0.3946], ["Ga", 0.5, 0.5, 0.3946], ["Ga", 0.6667, 0.8333, 0.3946], ["Ga", 0.5, 0.0, 0.3946], ["Ga", 0.6667, 0.3333, 0.3946], ["Ga", 0.8333, 0.6667, 0.3946], ["Ga", 0.8333, 0.1667, 0.3946], ["N", 0.1667, 0.6667, 0.3803], ["N", 0.3333, 1.0, 0.3803], ["N", 0.1667, 0.1667, 0.3803], ["N", 0.3333, 0.5, 0.3803], ["N", 0.5, 0.8333, 0.3803], ["N", 0.5, 0.3333, 0.3803], ["N", 0.6667, 0.6667, 0.3803], ["N", 0.8333, 1.0, 0.3803], ["N", 0.6667, 0.1667, 0.3803], ["N", 0.8333, 0.5, 0.3803], ["N", 0.0, 0.8333, 0.3803], ["N", 1.0, 0.3333, 0.3803], ["H", 0.3333, 1.0, 0.3575], ["H", 0.1667, 0.1667, 0.3575], ["H", 0.3333, 0.5, 0.3575], ["H", 0.5, 0.8333, 0.3575], ["H", 0.6667, 0.6667, 0.3575], ["H", 0.6667, 0.1667, 0.3575], ["H", 0.8333, 0.5, 0.3575], ["H", 0.0, 0.8333, 0.3575], ["H", 1.0, 0.3333, 0.3575], ["Ga", 0.9986, 0.4962, 0.0019], ["Ga", 0.1624, 0.8269, 0.9988], ["Ga", 0.0027, 0.9998, 0.0015], ["Ga", 0.1701, 0.3303, 0.0005], ["Ga", 0.3266, 0.6631, 0.999], ["Ga", 0.3369, 0.1658, 0.0013], ["Ga", 0.5016, 0.5031, 0.9994], ["Ga", 0.6686, 0.832, 0.9999], ["Ga", 0.4987, 0.9971, 0.9984], ["Ga", 0.6654, 0.3291, 0.0005], ["Ga", 0.8318, 0.6634, 0.9981], ["Ga", 0.8352, 0.1662, 0.0034], ["N", 0.1644, 0.6634, 0.0151], ["N", 0.3312, 0.9949, 0.0136], ["N", 0.1702, 0.1651, 0.0152], ["N", 0.334, 0.5006, 0.0141], ["N", 0.4982, 0.8296, 0.0124], ["N", 0.5021, 0.336, 0.0139], ["N", 0.6677, 0.6665, 0.0144], ["N", 0.8342, 0.9979, 0.0151], ["N", 0.6644, 0.1621, 0.015], ["N", 0.831, 0.4973, 0.0142], ["N", 0.9977, 0.8301, 0.0137], ["N", 0.0049, 0.3322, 0.0153], ["Ga", 0.1669, 0.6667, 0.0581], ["Ga", 0.3328, 0.9987, 0.0574], ["Ga", 0.1672, 0.1667, 0.0584], ["Ga", 0.3337, 0.5006, 0.0576], ["Ga", 0.4996, 0.8328, 0.057], ["Ga", 0.5006, 0.3345, 0.0578], ["Ga", 0.6671, 0.6666, 0.0576], ["Ga", 0.8333, 0.9991, 0.0584], ["Ga", 0.6655, 0.1657, 0.0582], ["Ga", 0.8327, 0.5002, 0.0578], ["Ga", 0.9995, 0.8322, 0.0574], ["Ga", 0.0015, 0.3338, 0.0585], ["N", 0.0, 0.5, 0.0723], ["N", 0.1667, 0.8333, 0.0723], ["N", 0.0, 0.0, 0.0723], ["N", 0.1667, 0.3333, 0.0723], ["N", 0.3333, 0.6667, 0.0723], ["N", 0.3333, 0.1667, 0.0723], ["N", 0.5, 0.5, 0.0723], ["N", 0.6667, 0.8333, 0.0723], ["N", 0.5, 0.0, 0.0723], ["N", 0.6667, 0.3333, 0.0723], ["N", 0.8333, 0.6667, 0.0723], ["N", 0.8333, 0.1667, 0.0723], ["Ga", 0.0, 0.5, 0.116], ["Ga", 0.1667, 0.8333, 0.116], ["Ga", 0.0, 0.0, 0.116], ["Ga", 0.1667, 0.3333, 0.116], ["Ga", 0.3333, 0.6667, 0.116], ["Ga", 0.3333, 0.1667, 0.116], ["Ga", 0.5, 0.5, 0.116], ["Ga", 0.6667, 0.8333, 0.116], ["Ga", 0.5, 0.0, 0.116], ["Ga", 0.6667, 0.3333, 0.116], ["Ga", 0.8333, 0.6667, 0.116], ["Ga", 0.8333, 0.1667, 0.116], ["N", 0.1667, 0.6667, 0.1303], ["N", 0.3333, 1.0, 0.1303], ["N", 0.1667, 0.1667, 0.1303], ["N", 0.3333, 0.5, 0.1303], ["N", 0.5, 0.8333, 0.1303], ["N", 0.5, 0.3333, 0.1303], ["N", 0.6667, 0.6667, 0.1303], ["N", 0.8333, 1.0, 0.1303], ["N", 0.6667, 0.1667, 0.1303], ["N", 0.8333, 0.5, 0.1303], ["N", 0.0, 0.8333, 0.1303], ["N", 1.0, 0.3333, 0.1303], ["Ga", 0.1667, 0.6667, 0.174], ["Ga", 0.3333, 1.0, 0.174], ["Ga", 0.1667, 0.1667, 0.174], ["Ga", 0.3333, 0.5, 0.174], ["Ga", 0.5, 0.8333, 0.174], ["Ga", 0.5, 0.3333, 0.174], ["Ga", 0.6667, 0.6667, 0.174], ["Ga", 0.8333, 1.0, 0.174], ["Ga", 0.6667, 0.1667, 0.174], ["Ga", 0.8333, 0.5, 0.174], ["Ga", 0.0, 0.8333, 0.174], ["Ga", 1.0, 0.3333, 0.174], ["N", 0.0, 0.5, 0.1883], ["N", 0.1667, 0.8333, 0.1883], ["N", 0.0, 0.0, 0.1883], ["N", 0.1667, 0.3333, 0.1883], ["N", 0.3333, 0.6667, 0.1883], ["N", 0.3333, 0.1667, 0.1883], ["N", 0.5, 0.5, 0.1883], ["N", 0.6667, 0.8333, 0.1883], ["N", 0.5, 0.0, 0.1883], ["N", 0.6667, 0.3333, 0.1883], ["N", 0.8333, 0.6667, 0.1883], ["N", 0.8333, 0.1667, 0.1883], ["Ga", 0.0, 0.5, 0.232], ["Ga", 0.1667, 0.8333, 0.232], ["Ga", 0.0, 0.0, 0.232], ["Ga", 0.1667, 0.3333, 0.232], ["Ga", 0.3333, 0.6667, 0.232], ["Ga", 0.3333, 0.1667, 0.232], ["Ga", 0.5, 0.5, 0.232], ["Ga", 0.6667, 0.8333, 0.232], ["Ga", 0.5, 0.0, 0.232], ["Ga", 0.6667, 0.3333, 0.232], ["Ga", 0.8333, 0.6667, 0.232], ["Ga", 0.8333, 0.1667, 0.232], ["N", 0.1667, 0.6667, 0.2463], ["N", 0.3333, 1.0, 0.2463], ["N", 0.1667, 0.1667, 0.2463], ["N", 0.3333, 0.5, 0.2463], ["N", 0.5, 0.8333, 0.2463], ["N", 0.5, 0.3333, 0.2463], ["N", 0.6667, 0.6667, 0.2463], ["N", 0.8333, 1.0, 0.2463], ["N", 0.6667, 0.1667, 0.2463], ["N", 0.8333, 0.5, 0.2463], ["N", 0.0, 0.8333, 0.2463], ["N", 1.0, 0.3333, 0.2463], ["H", 0.3333, 1.0, 0.2691], ["H", 0.1667, 0.1667, 0.2691], ["H", 0.3333, 0.5, 0.2691], ["H", 0.5, 0.8333, 0.2691], ["H", 0.6667, 0.6667, 0.2691], ["H", 0.6667, 0.1667, 0.2691], ["H", 0.8333, 0.5, 0.2691], ["H", 0.0, 0.8333, 0.2691], ["H", 1.0, 0.3333, 0.2691], ["O", 0.4908, 0.0006, 0.9572], ["O", 0.168, 0.1061, 0.7946], ["Zr", 0.2505, 0.6397, 0.8217], ["Ti", 0.9787, 0.3295, 0.6892], ["O", 0.1412, 0.7842, 0.731], ["O", 0.2269, 0.8046, 0.8362], ["Zr", 0.7807, 0.7564, 0.7527], ["O", 0.4061, 0.8999, 0.7162], ["Zr", 0.8214, 0.3158, 0.9362], ["Zr", 0.5116, 0.6828, 0.6899], ["Zr", 0.1155, 0.637, 0.9318], ["O", 0.499, 0.4537, 0.839], ["Zr", 0.3209, 0.9896, 0.7427], ["O", 0.6455, 0.3775, 0.6653], ["O", 0.7938, 0.1402, 0.9091], ["O", 0.6574, 0.2941, 0.9594], ["O", 0.2863, 0.0714, 0.9081], ["O", 0.0746, 0.9242, 0.8576], ["O", 0.9106, 0.4954, 0.9068], ["O", 0.1863, 0.7663, 0.8977], ["O", 0.2663, 0.9097, 0.7827], ["Zr", 0.6756, 0.6707, 0.9309], ["O", 0.5758, 0.338, 0.801], ["O", 0.4924, 0.5162, 0.6684], ["Ti", 0.5954, 0.0858, 0.7041], ["Zr", 0.9742, 0.6151, 0.7594], ["Zr", 0.7591, 0.4526, 0.8786], ["O", 0.6513, 0.2704, 0.9037], ["O", 0.3411, 0.1016, 0.8341], ["O", 0.3007, 0.5422, 0.8564], ["O", 0.3367, 0.3796, 0.782], ["O", 0.4854, 0.1687, 0.7166], ["O", 0.5023, 0.5358, 0.9583], ["Zr", 0.8195, 0.1337, 0.7544], ["Zr", 0.8521, 0.0174, 0.9362], ["Zr", 0.4187, 0.5584, 0.7585], ["O", 0.9206, 0.4289, 0.6621], ["O", 0.5516, 0.0456, 0.6665], ["O", 0.759, 0.287, 0.8505], ["Zr", 0.0201, 0.8466, 0.6979], ["O", 0.6101, 0.6716, 0.7861], ["Ti", 0.8476, 0.0123, 0.6912], ["O", 0.1497, 0.4728, 0.9088], ["O", 0.9743, 0.4695, 0.9611], ["O", 0.845, 0.1854, 0.8014], ["O", 0.6703, 0.5591, 0.8928], ["O", 0.1755, 0.037, 0.7254], ["O", 0.8632, 0.1552, 0.6646], ["Zr", 0.3239, 0.5026, 0.933], ["O", 0.972, 0.7974, 0.7792], ["O", 0.3342, 0.192, 0.6662], ["O", 0.7132, 0.9677, 0.8547], ["Zr", 0.5106, 0.62, 0.8618], ["O", 0.6999, 0.9972, 0.7159], ["O", 0.6262, 0.1209, 0.7573], ["O", 0.3215, 0.6319, 0.7823], ["O", 0.0448, 0.2227, 0.767], ["O", 0.3508, 0.3711, 0.7242], ["Zr", 0.1943, 0.1612, 0.9325], ["O", 0.9738, 0.1772, 0.8579], ["Zr", 0.8149, 0.4867, 0.6936], ["O", 0.2815, 0.6328, 0.9579], ["O", 0.0233, 0.0953, 0.9055], ["O", 0.8259, 0.5313, 0.8358], ["O", 0.0266, 0.5211, 0.7141], ["Zr", 0.0392, 0.1872, 0.8125], ["Zr", 0.2151, 0.2116, 0.751], ["O", 0.8483, 0.1725, 0.9624], ["O", 0.1614, 0.8127, 0.6711], ["O", 0.8819, 0.6707, 0.7229], ["O", 0.7001, 0.8469, 0.9586], ["Zr", 0.6751, 0.1079, 0.8734], ["Zr", 0.2652, 0.9328, 0.8731], ["O", 0.5984, 0.6641, 0.7283], ["O", 0.4869, 0.6418, 0.9062], ["O", 0.2052, 0.3247, 0.9599], ["O", 0.0549, 0.5936, 0.7975], ["Zr", 0.4748, 0.1268, 0.9306], ["O", 0.842, 0.3876, 0.7684], ["O", 0.225, 0.2722, 0.8379], ["O", 0.4751, 0.0143, 0.8875], ["O", 0.3536, 0.6975, 0.6666], ["O", 0.1325, 0.7809, 0.9595], ["O", 0.7641, 0.9347, 0.7707], ["O", 0.9138, 0.9746, 0.8209], ["O", 0.8829, 0.9006, 0.7194], ["Zr", 0.676, 0.547, 0.8125], ["O", 0.871, 0.6691, 0.668], ["O", 0.7933, 0.8562, 0.9044], ["O", 0.3473, 0.6234, 0.7211], ["O", 0.3535, 0.1713, 0.9599], ["O", 0.8018, 0.6493, 0.9577], ["Zr", 0.1291, 0.9105, 0.8096], ["O", 0.287, 0.3345, 0.9039], ["Zr", 0.2357, 0.7081, 0.7027], ["Zr", 0.8917, 0.3869, 0.8134], ["Zr", 0.1546, 0.3489, 0.8726], ["O", 0.7638, 0.5654, 0.7714], ["O", 0.7705, 0.2697, 0.708], ["Zr", 0.9179, 0.9683, 0.8677], ["O", 0.6786, 0.8438, 0.6683], ["O", 0.1315, 0.3688, 0.6682], ["O", 0.7128, 0.7263, 0.8404], ["O", 0.0749, 0.4109, 0.8287], ["O", 0.6457, 0.4283, 0.7218], ["O", 0.9593, 0.1803, 0.7151], ["O", 0.486, 0.7543, 0.8313], ["Ti", 0.3669, 0.2513, 0.814], ["Zr", 0.6868, 0.8645, 0.8142], ["O", 0.3896, 0.1852, 0.7659], ["Zr", 0.6149, 0.2978, 0.7572], ["Zr", 0.4667, 0.3302, 0.6929], ["O", 0.9821, 0.975, 0.6681], ["O", 0.0174, 0.0297, 0.9603]]}, "definitions": "The barrier for holes is the channel's valence edge less the insulator's, and that for electrons is the insulator's conduction edge less the channel's. By our own rule, the glass's valence edge passes over one filled level for every 20 anions, which in oxides usually puts it 0.2 to 0.7 eV under the highest, and with nitrogen can put it further. Its conduction edge passes over up to as many empty levels that are spread over fewer than ten atoms.", "run_times": ["r²SCAN and HSE06 on the channel's crystal (4 atoms): 11 s on 16 vCPUs (Intel Xeon).", "melt, quench and vibrations of the glass with PET-MAD, 6 runs (99 atoms): 1,673 to 2,534 s each on 4 vCPUs (AMD EPYC, Intel Xeon).", "r²SCAN relaxation of the glass in the DFT code, 6 runs (99 atoms): 88 to 442 s each on 16 vCPUs (AMD EPYC, Intel Xeon).", "levels of the glass in the DFT code, once with HSE06 and twice with dielectric-dependent PBE0, 6 runs (99 atoms): 208 to 513 s each on 16 vCPUs (AMD EPYC, Intel Xeon).", "melt and quench of the insulator on the channel with PET-MAD, 10 runs (282 atoms): 1,177 to 1,842 s each on 16 vCPUs (AMD EPYC).", "r²SCAN relaxation of the stack in the DFT code, 10 runs (372 atoms): 334 to 825 s each on 16 vCPUs (AMD EPYC, Intel Xeon)."]}